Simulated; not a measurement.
{"formula": "Tb2Pd2Pb", "space_group": "P4/mbm", "property": "Raman spectrum", "method": {"name": "harmonic modes at Γ, from force constants by perturbation theory in r²SCAN", "program": "Our DFT code, with our own scripts for the modes and their symmetries", "known_error": "In our tests on 8 metals, half of 23 measured Raman lines were met within 2.1%, but three were 13 to 15% off."}, "notes": ["The lines' areas aren't calculated.", "The k-points can move a metal's low modes far: in our tests a denser mesh raised one by half in one metal, and made a large imaginary one real in another.", "The vibrations are calculated without spin–orbit coupling, which can shift them with such heavy atoms.", "Our tests of these vibrations against measurement had no crystal with a partly filled 4f shell in the core.", "The remaining notes are on the crystal's structure and ground state.", "Tb is calculated as trivalent, with its 4f electrons held in the core, so their moment and levels are left out. Its PAW file is pslibrary's, regenerated with an added f projector that was set by agreement with VASP.", "The ground state's values with spin–orbit coupling are our DFT code's without it, plus the changes that VASP finds in r²SCAN, since our DFT code can't add it with our PAW files that hold 4f electrons in the core."], "caution": "Some of these results are doubtful; see the notes after them.", "structure": {"cell": {"a": 7.827, "c": 3.659}, "sites": [["Tb", "4g", 0.1731, 0.6731, 0], ["Pd", "4h", 0.3751, 0.8751, 0.5], ["Pb", "2b", 0, 0, 0.5]], "relaxed_in": "r²SCAN", "starting_structure": "a measured one from the Crystallography Open Database"}, "values": {"lines_allowed_by_symmetry": 8, "strongest_line_cm-1": null, "strongest_line_percent_of_area": null, "strongest_line_efficiency_1e-9_per_cm_per_sr": null, "total_efficiency_1e-9_per_cm_per_sr": null, "lines": [{"frequency_cm-1": 59, "symmetry": "B1g", "kinetic_energy_and_motion": "Tb 63%, Pd 37%"}, {"frequency_cm-1": 72, "symmetry": "Eg", "kinetic_energy_and_motion": "Tb 72%, Pd 28%"}, {"frequency_cm-1": 80, "symmetry": "A1g", "kinetic_energy_and_motion": "Tb 88%"}, {"frequency_cm-1": 90, "symmetry": "B1g", "kinetic_energy_and_motion": "Pd 63%, Tb 37%"}, {"frequency_cm-1": 110, "symmetry": "Eg", "kinetic_energy_and_motion": "Pd 72%, Tb 28%"}, {"frequency_cm-1": 125, "symmetry": "B2g", "kinetic_energy_and_motion": "Tb 100%"}, {"frequency_cm-1": 162, "symmetry": "A1g", "kinetic_energy_and_motion": "Pd 88%"}, {"frequency_cm-1": 163, "symmetry": "B2g", "kinetic_energy_and_motion": "Pd 100%"}], "optical_modes_by_where_symmetry_allows_them": {"Raman": "2A1g + 2B1g + 2B2g + 2Eg", "infrared": "2A2u + 5Eu", "neither Raman nor infrared": "A1u + 2A2g + 2B1u"}}, "ground_state": {"method": "r²SCAN", "program": "our DFT code", "energy_above_hull_meV_per_atom": 0, "magnetic_order_without_4f_moments": "none"}, "notes_on_the_results": {"notes": ["In r²SCAN the crystal has no gap, so any laser would be in resonance.", "A separate calculation of its harmonic spectrum, by frozen waves, found no imaginary mode at its own wavevectors."]}, "run_times": {"this_property": ["Our DFT code, r²SCAN DFPT Γ-point phonons with their ground state (10 atoms, 400 k-points): 11 min on 16 vCPUs (Intel Xeon)."]}}